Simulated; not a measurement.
{"formula": "Sc5MgZn6", "space_group": "Immm", "property": "orbital make-up of the electronic states", "method": {"name": "r²SCAN, with Löwdin's projections of the states", "program": "our DFT code", "known_error": "In our tests on 61 crystals, our DFT code and VASP agreed within 0.05 eV on a centre and 1 point on a share nine times in ten, but another choice of orbitals often changes a share by 10 to 60% of itself, and typically moves a centre by 0.1 eV, or by 0.3 for an early metal's d and 0.7 for a metal's p."}, "notes": ["Our DFT code projects the states on free atoms' orbitals, made orthogonal by Löwdin's method, and our own script averages over energy, so counts and shares are approximate.", "A shell's centre is the mean energy of the middle 80% of its filled states, over all its element's atoms, and its marks are the means around their 10% and 90% points. Its count includes its share of the bonds, so a formally empty shell has one too.", "In our tests against measurement (in arXiv:1505.05245 and arXiv:2007.11150), r²SCAN put the d states of Zn and Cd 1.6 to 3.2 eV too high.", "Energies are from the Fermi level, and states are counted down to −17 eV. A shell may have gaps between its marks, so its centre is a mean and needn't be a level. Weight in a distant band can pull a mark far out, and the centre too.", "Densities of states are of both spins, and are converged to about 5%, except beside narrow peaks and in dips. Those at the Fermi level are averaged over about 0.1 eV, so beside a steep edge they take in its tail.", "The rest of the states lies in shells that aren't named, such as most elements' outer s, or in no orbital, as between the atoms. Most metals' empty p shells aren't projected on, so their neighbours' counts and shares take in part of that weight.", "The d shell of Sc is wide enough to take in part of the neighbours' states, so its weight in the filled states and at the Fermi level can be too high."], "structure": {"cell": {"a": 4.666, "b": 6.668, "c": 14.056}, "sites": [["Sc", "2a", 0, 0, 0], ["Sc", "4i", 0, 0, 0.3354], ["Sc", "4j", 0.5, 0, 0.1683], ["Mg", "2d", 0.5, 0, 0.5], ["Zn", "4h", 0, 0.2461, 0.5], ["Zn", "8l", 0, 0.2534, 0.1657]], "relaxed_in": "r²SCAN", "starting_structure": "a calculated one from the Alexandria database"}, "values": {"filled_shells": {"Sc 3d": {"electrons_per_atom": 2.2, "centre_eV": -1.58, "lower_mark_eV": -4.7, "upper_mark_eV": -0.2}, "Zn 3d": {"electrons_per_atom": 9.9, "centre_eV": -7.29, "lower_mark_eV": -7.4, "upper_mark_eV": -7.1}}, "states_at_the_fermi_level_per_eV_per_atom": 0.59, "mean_states_per_eV_per_atom_in_ranges_from_the_fermi_level": {"−1.5 to 0 eV": 0.63, "−0.3 to 0 eV": 0.62, "0 to 0.3 eV": 0.63, "0 to 1.5 eV": 0.63}, "shares_at_the_fermi_level_percent": {"Sc 3d": 72, "Zn 3d": 1, "the rest": 26}, "states_at_the_fermi_level_per_eV_per_atom_of_its_element": {"Sc 3d": 1.02, "Zn 3d": 0.015}}, "ground_state": {"method": "r²SCAN", "program": "our DFT code", "energy_above_hull_meV_per_atom": 12, "magnetic_order": "none"}, "notes_on_the_results": {"notes": ["Within 1.5 eV of the Fermi level the density of states, per eV and atom and averaged over about 0.1 eV, is highest (0.95) at the upper end of that range. Within 1.5 eV of the Fermi level it is lowest (0.39) at +0.90 eV."]}, "run_times": {"this_property": ["Our DFT code, r²SCAN single point with density of states (12 atoms, 8×8×8 k-mesh, 15×15×15 k-mesh for the density of states): 53 s on 16 vCPUs (AMD EPYC)."]}}